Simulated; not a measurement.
{"formula": "ZnGaON", "space_group": "Pmc2_1", "property": "band gap", "method": {"name": "HSE06, without phonons or spin–orbit coupling, but for the values that name the coupling", "program": "dft", "known_error": "In our tests on 150 semiconductors to which it gave 1 to 4 eV, HSE06 missed the measured gap by 0.3 eV on average, and was up to about 1 eV too narrow in ionic ones."}, "notes": ["HSE06's band edges were sought on its k-mesh, at points where the ground state's bands lie at or near their edges, and where its own levels pointed to a narrower gap. So a place that symmetry doesn't fix is usually taken from those bands, and is only rough.", "Coordinates of k are in the reciprocal axes of the conventional cell."], "values": {"band_gap_eV": 1.79, "gap_type": "indirect, but nearly direct", "valence_top_at": "near k = (0, 0.24, 0)", "conduction_bottom_at": "Γ", "least_direct_gap_eV": 1.82, "least_direct_gap_at": "Γ", "band_gap_with_spin_orbit_eV": 1.79}, "structure": {"cell": {"a": 3.227, "b": 5.541, "c": 5.229}, "sites": [["Zn", "2a", 0, 0.175, 0], ["Ga", "2b", 0.5, 0.3482, 0.4839], ["O", "2a", 0, 0.1805, 0.6009], ["N", "2b", 0.5, 0.3368, 0.1234]], "relaxed_in": "r²SCAN", "starting_structure": "a calculated one from the Materials Project"}, "ground_state": {"method": "r²SCAN", "program": "dft", "energy_above_hull_meV_per_atom": 76, "band_gap_eV": 0.8, "magnetic_order": "none"}, "notes_on_the_results": {"notes": ["At their nearest, the two edges' k-points lie 0.27 Å⁻¹ apart.", "Spin–orbit coupling doesn't change the gap in r²SCAN on this structure, and so is taken not to change HSE06's.", "The remaining notes are on the crystal's structure and ground state.", "The crystal lies 76 meV per atom above another structure of this formula, one from our own calculations in space group P3m1."]}, "run_times": {"this_property": ["HSE06 single point with band energies (8 atoms, 225 k-points, bands at 4 k-points): 14 s on 16 vCPUs (AMD EPYC 9R45).", "r²SCAN+SOC single point with band energies (8 atoms, 160 k-points, with a search for the band edges over many further k-points): 13 s on 16 vCPUs (AMD EPYC).", "Together these used 7.2 vCPU-minutes.", "Of these, the runs added for a study of the band edges with spin–orbit coupling (methods run: r²SCAN+SOC) used 3.5 vCPU-minutes.", "A calculation may also rest on runs that weren't added for it."]}}